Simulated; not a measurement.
{"formula": "Cs4NaCuO2Se", "space_group": "P4/mmm", "property": "spin–orbit splittings at the band edges", "method": {"name": "r²SCAN with spin–orbit coupling", "program": "dft", "known_error": "In our tests on 11 semiconductors with no atom heavier than tellurium, r²SCAN's split-off energies were typically 5% under the measured ones (in Carrier and Wei, arXiv:cond-mat/0403409), while its gaps are usually too narrow, and its spin splittings have had only one test against measurement (Sakano et al., arXiv:1205.3005)."}, "notes": ["The bands, and so the gap, were made self-consistent with spin–orbit coupling, with no atom moved.", "The crystal has an inversion, which with time reversal keeps every level twofold, so no band's spins are split.", "The remaining notes are on the crystal's structure and ground state.", "r²SCAN binds monovalent Cu in oxides too weakly against divalent Cu and the metal, by about 0.1 eV for each Cu atom in our test against measurement. So it makes Cu₂O unstable against CuO and Cu, though the real one is stable.", "r²SCAN+rVV10 puts Cu's and Ag's filled d levels too high, so such a compound's gap is typically 0.6 to 1.1 eV too narrow, and can close."], "values": {"r²SCAN_gap_without_the_coupling_eV": 1.24, "r²SCAN_gap_with_the_coupling_eV": 1.21, "valence_top_at": "Γ", "conduction_bottom_at": "Γ", "valence_spin_splitting_meV": 0, "valence_spin_splitting_coefficient_α_eV_Å": 0, "conduction_spin_splitting_meV": 0, "conduction_spin_splitting_coefficient_α_eV_Å": 0}, "structure": {"cell": {"a": 6.021, "c": 7.966}, "sites": [["Cs", "4i", 0, 0.5, 0.2553], ["Na", "1a", 0, 0, 0], ["Cu", "1b", 0, 0, 0.5], ["O", "2g", 0, 0, 0.2752], ["Se", "1c", 0.5, 0.5, 0]], "relaxed_in": "r²SCAN+rVV10", "starting_structure": "a calculated one from the Open Quantum Materials Database"}, "ground_state": {"method": "r²SCAN+rVV10", "program": "dft", "energy_above_hull_meV_per_atom": 66, "magnetic_order": "none"}, "notes_on_the_results": {"notes": ["Without the coupling, neither edge is a threefold level that lies clear of the other bands, so no split-off energy is given."]}, "run_times": {"this_property": ["r²SCAN single point, 2 runs (9 atoms): 8 s (36 k-points) and 16 s (150 k-points) on 4 vCPUs (Intel Xeon).", "r²SCAN single point with band energies, 5 runs (9 atoms, 36 k-points): from 9 s (bands at 5 k-points) to 16 s (bands at 42 k-points) on 4 vCPUs (Intel Xeon), summing to 59 s.", "r²SCAN+SOC single point with band energies (9 atoms, 36 k-points, with a search for the band edges over many further k-points): 10 s on 16 vCPUs (Intel Xeon).", "Together these used 8.2 vCPU-minutes."]}}